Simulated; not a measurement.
{"formula": "Ca6Bi2AsP", "space_group": "P2_1/c", "property": "point defect", "of": {"defect": "C on P's site"}, "method": {"name": "r²SCAN+rVV10 supercell at one k-point, searched from several starting structures in PBEsol, corrected for its size, and set against HSE06's band edges", "program": "VASP 6.6.1, with our DFT code for the band edges and the permittivity, and pydefect 0.10.1 for the correction", "known_error": "Twenty-four acceptors' levels were 0.26 eV from measured ones on average, and mostly too deep, and localised holes were up to 0.8 eV too deep; formation energies were 0.5 eV off for Schottky and Frenkel pairs, nearly all in halides, and a like calculation of neutral oxygen vacancies was 0.8 eV off."}, "notes": ["Charges from +3 to −1 were calculated, in a supercell of 60 atoms whose images lie 10.9 Å apart. There, at one mean-value k-point, away from Γ, VASP relaxed 17 defect structures with PBEsol, and then, with r²SCAN+rVV10, the best at each charge that the defect held. A relaxation stops, often at its first step in the second functional, once it is predicted to gain under 4 meV more in the first or 8 meV in the second, and that gain is counted. One that runs out of steps may have up to 50 meV left. The size correction (after Kumagai and Oba) uses a static permittivity of 17 to 25 by axis.", "Only the nearest neighbours are listed, so longer bonds may be left out.", "The remaining notes are on the crystal's structure and ground state.", "Without spin–orbit coupling, the gap in r²SCAN+rVV10 of a compound of Pb, Bi or Po can be far wider than the real one, as it is in PbTe and Bi₂Te₃.", "With spin–orbit coupling a gap in r²SCAN+rVV10 is usually too narrow, so it needn't be nearer the real one than the gap without."], "caution": "Some of these results are doubtful; see the notes after them.", "structure": {"cell": {"a": 7.514, "b": 7.875, "c": 13.065, "beta": 125.12}, "sites": [["Ca", "4e", 0.1447, 0.0444, 0.2525], ["Ca", "4e", 0.2504, 0.6944, 0.054], ["Ca", "4e", 0.3635, 0.1993, 0.0547], ["Bi", "4e", 0.2678, 0.0653, 0.7499], ["As", "2a", 0, 0, 0], ["P", "2d", 0.5, 0, 0.5]], "relaxed_in": "r²SCAN+rVV10", "starting_structure": "a calculated one from the Alexandria database"}, "values": {"host_band_gap_eV": 1.37, "stable_charges": [0, -1], "further_charges_may_be_stable": true, "transition_levels": [{"charges": "0/-1", "above_valence_band_eV": 0.62, "below_conduction_band_eV": 0.75, "kind": "hole localised at the defect"}], "formation_energy_with_fermi_level_at_valence_band_top_eV": {"0": 2.49, "-1": 3.1}, "formation_energy_with_fermi_level_in_mid_gap_eV": 2.42, "growth_for_these_energies": {"favours_the_defect": "most", "chemical_potentials_from_elements_at_0_K_eV": {"C": -0.03, "P": -1.76}, "in_equilibrium_with": ["the phases into which the crystal would decompose, in its place", "solid Ca₃As₂ from our own calculations", "solid Ca₃BiP from OQMD", "solid Ca₃BiAs from Alexandria", "solid Ca₅Bi₂As (structure by analogy)", "solid Ca₂C₆P from our own calculations"]}, "unpaired_electrons": {"0": 1, "-1": 0}}, "ground_state": {"method": "r²SCAN+rVV10", "program": "our DFT code", "energy_above_hull_meV_per_atom": 6, "magnetic_order": "none"}, "notes_on_the_results": {"notes": ["Aligned by the mean electrostatic potential, HSE06's valence-band top lies 0.14 eV below r²SCAN+rVV10's, and its conduction-band bottom 0.05 eV below r²SCAN+rVV10's, whose gap is 1.28 eV with the supercell's settings. These values leave out spin–orbit coupling, which narrows the ground state's gap by 0.28 eV. Unless it is said below, a deep level stays put while those edges move, so its depth changes by that edge's shift.", "At the level (0/−1) the hole is localised on a single C (one with 6 Ca neighbours). Its energy is taken from the orbital that it empties, in the distorted cell with that orbital filled, since r²SCAN would spread it out, and moves with the valence-band top from r²SCAN to HSE06. In our tests holes that spread this far over their neighbours came out 0.2 to 0.3 eV too deep in a cell of the usual size. It isn't known whether the defect can turn positive, since no starting structure put a second hole into the first one's distortion.", "At a charge of −1, it has 6 Ca at 2.52 to 2.57 Å, where P had 6 Ca at 2.79 to 2.83 Å. At a charge of 0 the defect has the localised hole. 44% of its orbital is on one C, with 15% in all on two Bi and 13% in all on two Ca nearby. The C's 6 bonds to Ca, of 2.52 to 2.57 Å, lengthen by between 0.03 and 0.08 Å.", "These energies put the crystal 6 meV per atom above its competing phases of other formulas, which is within the functional's error, so it is taken as level with them, which narrows the chemical potentials' range or fixes them.", "The following capture's numbers are only for information, and aren't settled, since the carrier is loosely trapped, and in GaN such a one's emission came out 0.8 eV too low. At a charge of 0 the defect can capture an electron from the conduction-band bottom, which frees 0.75 eV. The atoms then move, by 3.4 amu^½ Å in mass-weighted distance, and give 0.26 eV to phonons, so the emission peaks at 0.49 eV. Of that relaxation, 0.10 eV is the correction for the cell's size, mostly for the ions' polarisation beyond it. The motion and its forces are only those within the cell. By the forces that set off that motion, the phonons' mean energy is 25 meV, and so the Huang–Rhys factor is 10. That makes the band 0.19 eV wide at half its height in the cold, and 0.28 eV at 300 K. The two states' parabolas cross 0.24 eV up, which is the classical barrier to capture without light. Any error in HSE06's gap passes into these energies.", "With the Fermi level at the valence-band top, the formation energy is 4.89 eV at a charge of +3. By these runs that charge is never stable, and in a larger cell the defect may not keep it."]}, "run_times": {"this_property": ["Our DFT code, r²SCAN single point (20 atoms, 18 k-points): 19 s on 4 vCPUs (AMD EPYC).", "Our DFT code, r²SCAN single point (20 atoms, 72 k-points): 20 s on 16 vCPUs (AMD EPYC).", "Our DFT code, r²SCAN single point with band energies (20 atoms, 18 k-points, bands at 53 k-points): 23 s on 16 vCPUs (AMD EPYC).", "Our DFT code, r²SCAN single point with band energies (20 atoms, 18 k-points, bands at 5 k-points): 26 s on 4 vCPUs (AMD EPYC).", "Our DFT code, HSE06 single point (20 atoms, 24 k-points): 3.4 min on 32 vCPUs (Intel Xeon).", "Our DFT code, r²SCAN single point with band energies (20 atoms, 36 k-points, bands at 4 k-points): 7 s on 16 vCPUs (AMD EPYC).", "Our DFT code, r²SCAN DFPT Γ-point phonons, permittivity and Born charges with their ground state (20 atoms, 36 k-points, further k-points of its own for the field's response): 4.8 min on 16 vCPUs (Intel Xeon).", "pydefect, finite-size charge corrections, 27 runs: 1 to 4 s each on 4 vCPUs, summing to 60 s.", "Its runs, timed or not, include those on the perfect crystal, and any on an element, but not those behind its hull of competing phases."]}}